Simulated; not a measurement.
{"formula": "Nb5B6", "space_group": "Cmmm", "property": "pair of antisites", "of": {"defect": "B and Nb on each other's sites", "ends_as": "another defect, in which an exchanged atom lies far from the site that it was given", "charge": 0}, "method": {"name": "r²SCAN supercell, relaxed in a fixed cell", "program": "dft", "known_error": "It wasn't checked against measurement; in seven tests a larger cell changed it by up to 0.34 eV, and may change it by more where the two atoms aren't neighbours or leave their sites."}, "notes": ["Two nearby atoms of unlike elements, from among B and Nb, were exchanged in a supercell of 99 atoms that repeats every 9.5 Å, and all atoms were relaxed in the fixed cell.", "An element's sites are numbered in the order in which the structure lists them."], "caution": "Some of these results are doubtful; see the notes after them.", "values": {"energy_to_exchange_two_nearby_atoms_eV": 8.56}, "structure": {"cell": {"a": 3.155, "b": 22.804, "c": 3.304}, "sites": [["Nb", "2a", 0, 0, 0], ["Nb", "4i", 0, 0.3858, 0], ["Nb", "4j", 0, 0.1943, 0.5], ["B", "4i", 0, 0.2726, 0], ["B", "4j", 0, 0.0818, 0.5], ["B", "4j", 0, 0.4604, 0.5]], "relaxed_in": "r²SCAN", "starting_structure": "a calculated one from the Materials Project"}, "ground_state": {"method": "r²SCAN", "program": "dft", "energy_above_hull_meV_per_atom": 0, "magnetic_order": "none"}, "notes_on_the_results": {"notes": ["The cheapest pair that stays exchanged is B3–Nb2 (3.88 Å), whose exchange takes 8.56 eV.", "The exchanged Nb ends 0.9 Å and the exchanged B ends 1.0 Å from the site that it was given, so the energy is that of what the swap turns into, and not of a plain pair of antisites. The distances that shorten by 0.4 Å or more, to under 3.6 Å, are 1 Nb–Nb from 3.88 to 3.08 Å, 4 B–Nb from 2.93 to 2.39 Å, 2 B–Nb from 3.19 to 2.42 Å, 1 B–B from 2.37 to 1.65 Å, 1 B–B from 2.58 to 1.71 Å, 2 B–Nb from 3.86 to 2.56 Å and 11 more, which may include new bonds. Besides, 2 B and 1 Nb move by 0.9 to 1.6 Å.", "A learned potential (PET-OMat) gave DFT its first guesses, and found no other low minimum by pushing the atoms around this pair, leaving aside any in which it goes back. Also relaxed: B3–Nb2 (3.95 Å) from its first guess, 0.41 eV higher; B2–Nb3 (2.57 Å) from a pushed guess, 0.48 eV higher; B3–Nb2 (3.95 Å) from a pushed guess, 0.71 eV higher; B2–Nb3 (2.57 Å) from its first guess, 0.85 eV higher; B1–Nb2 (2.58 Å) from a pushed guess, 0.86 eV higher; B1–Nb3 (3.98 Å), 1.01 eV higher; B1–Nb2 (2.58 Å) from its first guess, 1.14 eV higher. B1–Nb3 (2.41 Å), B1–Nb3 (2.43 Å), B2–Nb1 (2.49 Å), B2–Nb2 (2.40 Å), B3–Nb1 (2.46 Å) and B3–Nb2 (2.37 Å) don't count, since in that potential one of the two atoms goes back to its own site. Further pairs were relaxed only with that potential, which puts B2–Nb1 (4.02 Å), B2–Nb2 (5.07 Å), B2–Nb2 (5.25 Å) and 6 more higher, though it can misrank them."]}, "run_times": {"this_property": ["The learned potential PET-OMat, relaxations of a supercell with an antisite pair, 2 runs (99 atoms): 77 s (11 defect positions) and 1.8 min (9 defect positions) on 16 vCPUs (Intel Xeon).", "r²SCAN relaxation in a fixed cell, 10 runs (99 atoms, 3×3×3 k-mesh): from 3.7 min (4 steps) to 27 min (7 steps) on 16 vCPUs, summing to 2.3 h.", "r²SCAN single point, 19 runs: from 47 s (11 atoms, 1,296 k-points) to 12 min (99 atoms, 144 k-points) on 16 vCPUs, summing to 1.9 h.", "r²SCAN single point (11 atoms, 243 k-points): 14 s on 4 vCPUs (Intel Xeon).", "Together these used 68 vCPU-hours.", "Its runs, timed or not, include those on the perfect crystal."]}}